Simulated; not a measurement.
{"formula": "MnZn2Ga", "space_group": "P4/mmm", "property": "optical response and colour of a metal", "method": {"name": "r²SCAN", "program": "dft", "known_error": "In our tests on 21 metals, its reflectance near 633 nm missed the measured one by 4 percentage points in the median, but by 19 to 28 in copper, TiN and AuAl₂, and in an earlier test by 38 in VN."}, "notes": ["The spectrum is that of independent particles, without local fields or spin–orbit coupling. The free electrons' damping isn't calculated, but taken as 0.1 eV. The transitions between bands are smeared by 0.1 eV, and their lifetimes, which would smooth peaks and dips, are left out.", "A reflectance is a flat surface's at normal incidence, and the colour is that of its mirror reflection in daylight. They and ε are means over polarisations. The film is free-standing and has that mean ε, and the sunlight is AM1.5G. The sphere is far smaller than the wavelength, and a value for a range is a mean over photon energy.", "These are the figures of the magnetic order that is given, and can change much with that order. The plasma energy and colour can be far off if the moments are false.", "The lowest plasmon is taken as the first energy at which ε₁ rises through zero with an ε₂ under 2, or under 5 if that zero is sharp. The strongest peak of energy loss can lie far higher. Over 8 eV ε₁ often grazes zero, so the plasmon can be many eV wide, and another zero could have counted. Its energy hasn't been tested against measurement.", "The remaining notes are on the crystal's structure and ground state.", "r²SCAN can give a metal moments that are too large, or that the real one lacks, and can choose the wrong order."], "caution": "The crystal's structure or ground state is in some doubt; see the notes after the results.", "values": {"unscreened_plasma_energy_of_free_electrons_eV": 6.87, "least_unscreened_plasma_energy_over_polarisations_eV": 6.73, "polarisation_of_plasmon_and_onset": "none, as they are those of the mean ε", "lowest_plasmon_eV": 14.69, "interband_onset_eV": null, "reflectance_percent": {"450 nm": 47, "550 nm": 56, "633 nm": 60, "650 nm": 60}, "permittivity_at_633_nm": {"ε1": -6.0, "ε2": 18}, "interband_ε2": {"0.5 eV": 20, "0.75 eV": 22, "1 eV": 28, "1.25 eV": 24, "1.5 eV": 22, "2 eV": 17, "3 eV": 11, "5 eV": 11}, "plasmonic_quality_−ε1/ε2_at_633_nm": 0.33, "colour_CIELAB": {"L*": 80, "a*": 0, "b*": 8, "C*": 8}, "sunlight_absorbed_by_an_opaque_piece_percent": 36, "daylight_through_a_10_nm_film_percent": 27, "width_of_hyperbolic_range_eV": 0.0, "absorption_of_a_small_sphere_in_water_um2_per_um3": {"400 to 700 nm": 18, "700 to 1350 nm": 5.1}, "mean_interband_ε2_from_800_to_2500_nm": 24}, "structure": {"cell": {"a": 3.781, "c": 3.911}, "sites": [["Mn", "1a", 0, 0, 0], ["Zn", "2e", 0, 0.5, 0.5], ["Ga", "1c", 0.5, 0.5, 0]], "relaxed_in": "r²SCAN", "starting_structure": "a calculated one from the Alexandria database"}, "ground_state": {"method": "r²SCAN", "program": "dft", "energy_above_hull_meV_per_atom": 0, "magnetic_order": "ferromagnetic", "kind_of_order_is_decided_in_this_method": false}, "notes_on_the_results": {"notes": ["The free electrons' plasma energy is 6.87 eV (6.9 across c and 6.7 along c). The mean ε₁ first rises through zero at 2.94 eV, but with an ε₂ of 11 that is too damped to count as a plasmon. The lowest zero that is sharp, or has little loss, is the plasmon at 14.69 eV.", "Up to 8 eV, the mean ε₂ of the transitions between bands has local peaks of 28 at 1.0 eV and 19 at 3.9 eV. It is already over 1 at 0.3 eV, the lowest energy that is looked at, so no onset is given. A clear window, in which it stays under 1 just above the plasmon, is looked for only where the plasmon lies under 5 eV.", "At 633 nm, depending on the polarisation, it reflects 62% across c and 56% along c, a contrast of 6 points.", "Between 0.5 and 5 eV, a small sphere of it in water absorbs with its most prominent peak at 3.00 eV, where its cross-section for each volume is 26 μm² per μm³ and ε is 0.76 + 10i for the polarisation that absorbs most. By 5 eV that cross-section has risen further, to 44. The sphere's plasmon needs ε₁ near −3.5 and a small ε₂.", "From 3.84 eV to 3.95 eV, ε₁ is negative for one polarisation and positive for another, and that is the widest of several such stretches. But to count as hyperbolic it has to be larger in size than ε₂ in both, and no such range is 0.05 eV wide. Within that stretch it comes nearest at 3.89 eV, where ε is 1.6 + 19i across c and −1.6 + 20i along c.", "The remaining notes are on the crystal's structure and ground state.", "The magnetic order is undecided, since the lowest states are too close to rank with confidence."]}, "run_times": {"this_property": ["r²SCAN single point with independent-particle optics (4 atoms, 3,888 k-points, 24 empty bands, spin-polarised): 28 min on 4 vCPUs (AMD EPYC)."]}}